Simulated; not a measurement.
{"formula": "BaCaIn2Cl6", "space_group": "R3", "property": "refractive index and optical absorption", "method": {"name": "r²SCAN+rVV10 by independent particles, moved to HSE06's gap, without excitons, local fields, phonons or spin–orbit coupling", "program": "dft", "known_error": "In our tests on 54 crystals with direct gaps over 1.2 eV, it missed the refractive index measured below the gap by 3% on average, while Abbe numbers were about a quarter too high, and absorption near the edge was often only half the measured."}, "notes": ["The onsets rest on HSE06's gap, which is too narrow in such halides, and leave out excitons, which lower a real edge and so take back part of that error. In our tests on five, that gap lay from 1.5 eV under the measured edge of absorption to 0.3 above it.", "Coordinates of k are in the reciprocal axes of the conventional cell.", "The remaining notes are on the crystal's structure and ground state.", "The gap of a halide in r²SCAN+rVV10 is typically 25 to 35% too narrow, by our tests."], "caution": "The crystal's structure or ground state is in some doubt; see the notes after the results.", "values": {"refractive_index_at_long_wavelengths": 1.9, "electronic_permittivity": 3.62, "refractive_index_at_589_nm": 1.97, "refractive_index_at_589_nm_by_polarisation": {"across c": 1.96, "along c": 1.98}, "birefringence_at_long_wavelengths": 0.007, "birefringence_at_589_nm": 0.018, "abbe_number": 18, "onset_of_direct_absorption_at_1_per_μm_eV": 4.18, "onset_above_band_gap_eV": 0.16, "onset_of_direct_absorption_at_10_per_μm_eV": 4.27, "direct_absorption_at_589_nm_per_μm": 0, "efficiency_of_an_ideal_solar_cell_0.5_μm_thick_by_direct_absorption_percent": 0.0}, "structure": {"cell": {"a": 7.941, "c": 16.888}, "sites": [["Ba", "3a", 0, 0, 0], ["Ca", "3a", 0, 0, 0.4811], ["In", "3a", 0, 0, 0.2446], ["In", "3a", 0, 0, 0.7521], ["Cl", "9b", 0.0782, 0.3439, 0.5475], ["Cl", "9b", 0.0845, 0.6793, 0.0379]], "relaxed_in": "r²SCAN+rVV10", "starting_structure": "a calculated one from the Alexandria database"}, "ground_state": {"method": "r²SCAN+rVV10", "program": "dft", "energy_above_hull_meV_per_atom": 85, "magnetic_order": "none"}, "notes_on_the_results": {"notes": ["Every transition is moved up by 0.54 eV, which makes the least direct gap 4.16 eV, as in HSE06. The band gap in HSE06 is 4.02 eV, and without phonons nothing is absorbed between the two.", "The transition across r²SCAN+rVV10's least direct gap, at the zone-boundary point k = (0, 0, 1.5), is weak: its Kane energy 2|p|²/m is 0.80 eV, as a mean over polarisations (0.00 across c and 2.4 along c). The first transition at that point whose mean Kane energy is 1 eV or more lies 0.24 eV higher.", "The polarisations' onsets lie close together: their spread, from where one reaches 1 per μm to where all do, is 0.07 eV.", "Up to 11 eV, the mean ε₂, smoothed by 0.1 eV, has 5 peaks, of which the lowest in energy and the most prominent are 3.9 at 4.9 eV, 3.0 at 5.8 eV, 4.3 at 6.5 eV and 3.8 at 7.8 eV.", "The remaining notes are on the crystal's structure and ground state.", "The crystal's relaxation moved far from the starting structure."]}, "run_times": {"this_property": ["HSE06 single point with band energies (10 atoms, 3×3×3 k-mesh, bands at 4 k-points): 17 s on 16 vCPUs (Intel Xeon).", "r²SCAN+rVV10 single point with independent-particle optics (10 atoms, 4×4×4 k-mesh, 108 bands, k·p interpolation between the k-points): 41 s on 4 vCPUs (Intel Xeon).", "r²SCAN+rVV10 single point with independent-particle optics (10 atoms, 4×4×4 k-mesh, 1 k-point for the optics, 37 empty bands): 57 s on 4 vCPUs (Intel Xeon).", "Together these used 11 vCPU-minutes."]}}